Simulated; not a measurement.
{"formula": "Cu2CrSiS4", "space_group": "I-42m", "property": "magnetic ground state among collinear orders", "method": {"name": "r²SCAN", "program": "dft", "known_error": "On insulators without a U in our tests, it told rightly whether a magnet has a net moment or is an antiferromagnet in 124 of 135, missed measured ordered moments by 0.4 μB on average, and gave an order to 9 of 22 that really have none. Its competing phases and elements may have used any of our builds. Put on one zero, their energies agreed within 0.13 meV per atom in nine of ten, but about one magnetic run in fifty ended in another state."}, "notes": ["The moments are spins alone, and a site's is that within a sphere whose radius is about 0.4 of its atom's shortest bond."], "caution": "Some of these results are doubtful; see the notes after them.", "structure": {"cell": {"a": 5.429, "c": 9.885}, "sites": [["Cu", "4d", 0, 0.5, 0.25], ["Cr", "2a", 0, 0, 0], ["Si", "2b", 0, 0, 0.5], ["S", "8i", 0.2285, 0.2285, 0.377]], "relaxed_in": "r²SCAN", "starting_structure": "a calculated one from the Alexandria database"}, "values": {"magnetic_order": "antiferromagnetic", "kind_of_order_is_decided_in_this_method": true, "net_moment_μB_per_formula_unit": 0.0, "site_moments_μB": {"Cr": [3.37, -3.37]}, "list_of_orders": [{"order": "the ground state's order (spins opposed in all of the Cr–Cr pairs at 5.43 Å and half at 6.26 Å)", "energy_meV_per_magnetic_atom": -10.1}, {"order": "spins opposed in half of the Cr–Cr pairs at 5.43 Å and half at 6.26 Å", "energy_meV_per_magnetic_atom": -7.4}, {"order": "spins opposed in none of the Cr–Cr pairs at 5.43 Å and all at 6.26 Å", "energy_meV_per_magnetic_atom": -6.7}, {"order": "parallel spins", "energy_meV_per_magnetic_atom": 0}]}, "ground_state": {"method": "r²SCAN", "program": "dft", "energy_above_hull_meV_per_atom": 63}, "notes_on_the_results": {"notes": ["By their coarse meshes of k-points, the list's energies can be several meV off.", "Spins are opposed in all of the Cr–Cr pairs at 5.43 Å and in half at 6.26 Å. The spins form alternating (110) layers, 3.8 Å apart.", "This is the lowest state found from four collinear starts. The list's distances and energies, per Cr, are from rougher runs with fewer k-points, on the structure relaxed from parallel spins. With the full k-points, and relaxed only where that promised a gain, this state lies 10.2 meV per Cr below parallel spins. Relaxing this order promised next to no gain, so its structure is the one to which the parallel start relaxed.", "Calculated moments can open a gap as narrow as this crystal's in one that is really a metal, as r²SCAN's do in TaSe₂, though a real gap may also be wider."]}}